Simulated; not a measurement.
{"formula": "RbZnPO4", "space_group": "P2_1", "property": "band gap", "method": {"name": "HSE06, without phonons or spin–orbit coupling, but for the values that name the coupling", "program": "dft"}, "notes": ["Coordinates of k are in the reciprocal axes of the conventional cell."], "values": {"band_gap_eV": 5.7, "gap_type": "direct", "valence_top_at": "Γ", "conduction_bottom_at": "Γ", "least_direct_gap_eV": 5.7, "band_gap_with_spin_orbit_eV": 5.7}, "structure": {"cell": {"a": 8.886, "b": 5.412, "c": 8.906, "beta": 90.34}, "sites": [["Rb", "2a", 0.0028, 0, 0.3124], ["Rb", "2a", 0.4902, 0.462, 0.801], ["Zn", "2a", 0.1706, 0.009, 0.9078], ["Zn", "2a", 0.3252, 0.465, 0.4233], ["P", "2a", 0.1906, 0.5066, 0.0985], ["P", "2a", 0.3063, 0.9729, 0.5785], ["O", "2a", 0.0333, 0.4761, 0.1682], ["O", "2a", 0.203, 0.3605, 0.9501], ["O", "2a", 0.221, 0.2157, 0.5439], ["O", "2a", 0.2239, 0.7606, 0.4961], ["O", "2a", 0.2236, 0.7831, 0.0693], ["O", "2a", 0.3095, 0.406, 0.2096], ["O", "2a", 0.3095, 0.9237, 0.7489], ["O", "2a", 0.4667, 0.998, 0.5192]], "relaxed_in": "r²SCAN", "starting_structure": "a calculated one from the Materials Project"}, "ground_state": {"method": "r²SCAN", "program": "dft", "energy_above_hull_meV_per_atom": 0, "band_gap_eV": 4.49, "magnetic_order": "none"}, "notes_on_the_results": {"notes": ["The valence bands are as high at the zone-boundary point k = (0, 0, 0.5), to within 0.01 eV.", "Spin–orbit coupling doesn't change the gap in r²SCAN on this structure, and so is taken not to change HSE06's."], "on_the_method": {"known_error": "In our tests on crystals other than halides to which it gave 4 to 6 eV, HSE06 missed 14 measured band gaps by 0.4 eV on average, nearly always too narrow, and 28 edges of absorption by as much, either way."}}, "run_times": {"this_property": ["HSE06 single point with band energies (28 atoms, 18 k-points, bands at 6 k-points): 50 s on 16 vCPUs (AMD EPYC).", "r²SCAN+SOC single point with band energies (28 atoms, 24 k-points, with a search for the band edges over many further k-points): 2.3 min on 16 vCPUs (AMD EPYC).", "Together these used 50 vCPU-minutes.", "Of these, the runs added for a study of the band edges with spin–orbit coupling (methods run: r²SCAN+SOC) used 37 vCPU-minutes.", "A calculation may also rest on runs that weren't added for it."]}}